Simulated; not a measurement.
{"fragment": "CH3CHC", "formula": "C3H4", "face": "TiN(100)", "about": "Part of a network of reactions for the thermal atomic layer deposition of TiN on itself. The slab was cut from the crystal at rev-vdW-DF2's lattice (a = 4.230 Å), and is 6.4 Å thick, with its lowest 50% of atoms held and N and Ti outermost. In rev-vdW-DF2 it had the lowest surface energy of 6 endings with the film's own formula, of 6 low-index faces that aren't polar, each in its smallest cell. In rev-vdW-DF2's tests of this slab with Cl, CO and an adatom, a finer k-mesh than the energies' moved an energy of adsorption by up to 0.03 eV (1.4%), a wider cell (where the site was the same) by 0.010 eV (0.5%), and more held layers by 0.12 eV (6.2%), where the percentages are of those energies' mean size. Its low work function can bring the program's warning of density in the vacuum, but 7.5 Å more vacuum moved the energies of NH₃, NH₂ and Br by under 0.001 eV (0.1% of their binding). Vibrations are taken on a rigid slab, so by the reduced mass the stretch of a bond to one of its N, other than H's, can be a quarter or more too low.", "method": "Plane-wave PAW DFT. rev-vdW-DF2 made the structures and vibrations, from starts that learned potentials proposed, and r²SCAN+rVV10, optB88-vdW and RPBE are single points on those structures. optB88-vdW is close kin to rev-vdW-DF2, so their agreement shows little, and RPBE has no dispersion, so it binds large fragments too weakly. A star marks what is adsorbed. Each fragment is alone in its cell on a clean face, where a film that grows is crowded and rough. Energies are electronic, with no zero-point energy unless they say so. The slab is Ti48N48, with its lowest 48 atoms held, in a cell of 1.07 nm² by 25 Å, with a dipole correction. Its k-mesh is 2×2 shifted for structures and 3×3 for energies, which are extrapolated from a Gaussian smearing of 0.2 eV. Each energy had a search for lower electronic states. rev-vdW-DF2's also tested for a magnet, and the other methods have spin only where it found one. Free molecules and solids were relaxed in rev-vdW-DF2 too, in cells and meshes of their own, and each method has one cutoff for them and the slab. Atoms count as bonded within 1.22 times the sum of their covalent radii plus 0.1 Å, and hollows of different stacking aren't told apart. Wavenumbers are with the slab held still, so by the reduced mass the stretch of a bond to one of its atoms is too low, by up to about half where that atom is much the lighter.", "search": "The learned potential PET-MAD relaxed 112 starts, which were made by docking it at random sites. It then tried 64 changes to the lowest. Another learned potential relaxed 144 more starts. DFT relaxed 2 of the proposed structures.", "known_errors": ["Against 9 binding energies of H, O and small molecules on Ru, Rh and Ir, derived from measurements, the mean absolute error was 0.33 eV (29% of the mean size) in rev-vdW-DF2, 0.49 (43%) in r²SCAN+rVV10, 0.33 (29%) in optB88-vdW and 0.29 (25%) in RPBE. In rev-vdW-DF2, all of them were too strong. RPBE's error is mostly that of NH₃ and two alkanes, which it binds too weakly or not at all. In rev-vdW-DF2, 7 differences between them of over 0.2 eV (0.61 on average) were 25% off, and 100% had the right sign. So rev-vdW-DF2 missed our pass mark (0.2 eV and 25%, with differences under 50% off and 85% right in sign). Trends between faces are barely tested. No measured case had a halogen, a precursor or a large ligand, or was on Mo or a compound.", "A random 75 early fragments were searched again, about three times as hard and from another seed. In rev-vdW-DF2 that found a state over 0.1 eV lower (3% of a mean formation energy) in 6 of them, by at most 0.8 eV. The larger ones among them had had about 50 to 65 starts on PET-MAD, where later ones have 112."], "formation_energy_eV": {"reaction": "3 CH4(g) → CH3CHC* + 4 H2(g)", "rev-vdW-DF2": 3.74, "r²SCAN+rVV10": 4.08, "optB88-vdW": 3.71, "RPBE": 4.69, "range": "0.98 eV, 24% of their mean size (0.37 eV without RPBE)", "signs": "agree"}, "in_rev-vdW-DF2": {"bonded": "C to 1 N and 2 Ti; C to 1 Ti", "bonds_to_the_slab_Å": {"C1–N(s)": [1.4], "C1–Ti(s)": [2.11, 2.36], "C2–Ti(s)": [2.57]}, "own_bonds_Å": {"C1–C2": 1.38, "C2–H3": 1.1, "C2–C4": 1.5, "C4–H5": 1.1, "C4–H6": 1.1, "C4–H7": 1.1}, "bader_charge_e": -0.19, "bader_charges_e": {"C1": -0.06, "C2": -0.15, "H3": -0.0, "C4": 0.04, "H5": -0.01, "H6": -0.0, "H7": 0.0}, "work_function_eV": {"clean": 3.17, "with_it": 3.27}, "d_band_centre_of_the_bonded_atoms_when_clean_eV": 0.79, "largest_move_of_a_slab_atom_Å": 0.13, "wavenumbers_cm-1": "78 105 153 262 330 402 458 721 759 947 1010 1086 1252 1354 1425 1427 1491 2914 2953 2965 3006", "poses_and_their_eV_above_it_on_the_structures_mesh": [["C to 1 N and 2 Ti; C to 1 Ti", 0.0], ["C to 1 N and 2 Ti", 0.07]], "structure_Å": "C1 0.00 0.00 1.25; C2 0.42 0.85 2.24; H3 1.47 1.15 2.31; C4 -0.46 1.21 3.41; H5 -0.39 2.28 3.66; H6 -0.19 0.65 4.31; H7 -1.52 0.99 3.18; Ti(s) 0.22 1.94 -0.08; Ti(s) -1.51 -0.68 -0.06; N(s) 0.74 -0.25 0.09"}, "run_times": ["a search for a fragment's poses with the learned potential PET-MAD (103 atoms): 521 s on 16 vCPUs (AMD EPYC).", "relaxations with a learned potential, and not DFT (103 atoms): 24 s on one shared H100.", "rev-vdW-DF2 relaxation of a slab, 3 runs (96 to 103 atoms): 72 to 133 s each on 16 vCPUs (AMD EPYC, Intel Xeon).", "rev-vdW-DF2 single point on a slab, with a search for lower electronic states, 4 runs (96 to 103 atoms): 53 to 550 s each on 16 vCPUs (AMD EPYC, Intel Xeon).", "r²SCAN+rVV10 single point on a slab, with a search for lower electronic states, 2 runs (96 to 103 atoms): 141 to 145 s each on 16 vCPUs (AMD EPYC).", "optB88-vdW single point on a slab, with a search for lower electronic states, 2 runs (96 to 103 atoms): 53 to 62 s each on 16 vCPUs (AMD EPYC).", "RPBE single point on a slab, with a search for lower electronic states, 2 runs (96 to 103 atoms): 97 to 125 s each on 16 vCPUs (Intel Xeon).", "rev-vdW-DF2 force constants of an adsorbate by finite differences in the DFT code, 2 runs (103 atoms): 318 to 359 s each on 16 vCPUs (AMD EPYC)."]}